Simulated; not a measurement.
{"material": "amorphous SiO₂/largely crystalline HfO₂ with an oxide layer of Pr, at 3.6×10¹⁴ cations/cm²", "family": "thinner and thicker dipole layers between amorphous silica and largely crystalline hafnia", "design": {"dopant": "Pr", "codopant": null, "share": 50, "cations": 4}, "added_cations_1e14_per_cm2": {"Pr": 3.63}, "method": "Learned potentials made this structure. NEP89 quenched the two films, and PET-MAD relaxed them, and then, with every mass set to 25 u, melted the middle of the stack at 5000 K, held it at 3200 K for 4.5 ps, cooled it to 1400 K in 9 ps and then to 100 K, and relaxed it. r²SCAN in our DFT code at 500 eV (PAW, Γ point, dipole correction) then relaxed it for up to 12 steps, towards 0.12 eV/Å. Atoms tagged 0 stayed where the potentials put them, and those tagged 2 moved as one body. The undoped stacks' and crystalline oxides' values were calculated beforehand in our DFT code, with the same PAW files. A threshold shift is the vacuum step of a blank, which is the same stack with a layer of HfO₂, less this stack's. The learned potential is poor for open 4f shells, so it melted La in place of Pr, and only the DFT relaxation tells the two apart. There Pr is trivalent, with its 4f electrons held in the core, so their levels are left out of the gap. The blank's layer has as many cations as this one. What HSE06 adds to the blank is taken from a blank with eight. No cell was tested for whether bonds still join the silica to the hafnia.", "check_against_measurements": "At this dose the method failed its check. With La, Al and Y, mean shifts from the blank were 0.165 V off, where predicting no shift gives 0.166, though the three came out in the measured order. From the stack with no layer, which wasn't the check's zero, they were 0.05 V off. The measured values were interpolated or scaled from other doses, and the other elements and quantities are unchecked at this one. No measured shift was compared for Pr.", "limits": "There is no silicon channel, gate metal or fixed charge, and the layer was put at the interface by hand. The potentials have no explicit long-range electrostatics. PET-MAD's energies favour large dipoles more than r²SCAN's do, so it probably exaggerates differences between layers. The slab's free faces can set its gap. The melt's height is fixed by an assumed volume for each oxide, which the added thickness mostly repeats.", "note": "This is one small glass. Its step scatters from glass to glass by 0.6 to 1.2 V, depending on the layer, so only the mean of many is a prediction. A state's shares are as our DFT code divides it among the atoms, and another division would give other shares.", "caution": "Some of these results are doubtful; see the notes after them.", "zero_of_the_shifts": "The blank only adds HfO₂ to HfO₂, which should shift nothing, yet its vacuum step lies 0.21 ± 0.05 V from that of the stack with no layer, for an unknown cause. So the zero of these shifts is unsure by about that much, and those from the blank were mostly more negative than the measured ones.", "threshold_shift_of_all_cells_V": {"mean": -0.309, "standard_error": 0.072, "cells": 127, "mean_from_the_stack_with_no_layer": -0.095}, "r2SCAN": {"vacuum_step_hafnia_less_silica_eV": 0.391, "slab_gap_eV": 3.609, "highest_filled_state_shares": {"O": 0.95, "Si": 0.0, "Hf": 0.05, "Pr": 0.0}, "lowest_empty_state_shares": {"O": 0.56, "Si": 0.09, "Hf": 0.03, "Pr": 0.32}, "threshold_shift_V": -1.35, "largest_force_left_eV_per_angstrom": 0.118, "dopants": {"Pr": {"effective_coordination_number": 4.78, "oxygen_bond_angstrom": 2.373, "share_of_its_oxygens_on_Si": 0.35, "share_of_its_oxygens_on_Hf": 0.65}}, "Si_O_Si_bridges": 47, "oxygens_on_one_Si": 3, "O_O_bonds": 0}, "structure_from_the_learned_potentials": {"cell_angstrom": [10.5, 10.5, 28.0], "elements": "O O O Si O O Si Si O O O O O O Si O O Si Si O O O Si O O Si Si Si Si O O O Si Si O O O O O O O O O Si O Si O O O O O O Si Si Si O Si O Si O Si O O Si O Si Si O O O O O O O Hf O O O Hf O O O Hf O O O O Hf Hf Hf O Hf Hf Hf O Hf Hf O Hf O Hf Hf O O O Hf Hf O O O O O Hf O O O Hf O O O Hf Hf O Hf O Hf Hf O O O O O O O O O Hf O O O O O O O Pr O O Pr O O Pr O Pr O", "tags": "0010101110110011100001100000111101010111100011001100110001111111000011002121222112111212221121211121112122122111121222122221211111122211222212121111111111", "positions_angstrom": [[1.993, 1.491, 8.923], [4.124, 2.274, 7.526], [4.846, 8.173, 12.669], [9.264, 4.665, 6.002], [8.682, 8.68, 9.92], [5.684, 2.677, 5.495], [4.865, 9.892, 9.54], [3.801, 4.077, 11.22], [8.258, 0.618, 10.469], [8.797, 4.752, 7.556], [7.364, 9.371, 12.039], [0.915, 5.735, 9.772], [2.145, 7.383, 7.986], [10.11, 0.345, 8.678], [6.622, 5.296, 10.841], [10.428, 9.453, 12.575], [3.516, 3.576, 9.732], [0.971, 0.713, 7.916], [4.201, 2.12, 5.92], [4.209, 0.537, 5.558], [8.827, 8.846, 6.011], [4.202, 2.726, 12.088], [8.748, 10.179, 9.246], [0.707, 1.694, 6.633], [6.186, 9.282, 5.991], [2.077, 8.446, 6.753], [9.853, 7.606, 6.321], [4.667, 9.713, 6.379], [4.942, 1.283, 11.794], [3.634, 9.243, 10.381], [7.613, 4.387, 11.78], [6.763, 4.768, 9.296], [0.854, 7.152, 8.951], [8.908, 3.45, 11.357], [7.365, 2.613, 7.625], [5.064, 5.089, 11.278], [4.688, 10.034, 7.967], [2.291, 8.569, 12.494], [0.564, 6.699, 12.219], [0.844, 8.275, 10.196], [4.064, 0.142, 12.58], [10.065, 7.369, 7.948], [2.804, 2.816, 5.347], [7.881, 3.848, 8.543], [5.052, 0.886, 10.223], [7.954, 0.566, 12.088], [1.689, 9.894, 7.358], [1.978, 3.761, 7.624], [10.32, 4.206, 11.687], [7.12, 6.817, 11.025], [3.549, 8.567, 6.078], [7.71, 10.076, 8.015], [3.746, 9.075, 12.005], [0.922, 5.348, 11.365], [2.926, 2.761, 8.493], [8.186, 3.61, 5.329], [1.425, 3.113, 6.239], [6.083, 8.88, 9.801], [10.042, 10.033, 14.16], [8.471, 0.128, 13.7], [7.294, 8.397, 10.741], [8.793, 2.136, 12.31], [6.445, 1.253, 12.42], [0.822, 8.297, 11.841], [9.304, 6.249, 5.585], [7.235, 2.443, 6.003], [7.643, 9.903, 6.404], [7.726, 0.898, 5.712], [8.81, 3.253, 9.751], [2.43, 4.774, 11.811], [0.268, 4.088, 5.668], [0.856, 7.983, 5.77], [8.332, 4.774, 22.619], [9.419, 8.272, 18.908], [1.787, 3.022, 22.243], [9.311, 10.14, 17.08], [8.329, 1.275, 22.615], [0.316, 10.023, 20.858], [9.702, 8.272, 21.144], [4.151, 10.084, 17.118], [4.888, 8.109, 15.396], [0.314, 3.024, 20.856], [5.398, 8.198, 17.392], [6.643, 9.812, 16.883], [9.445, 4.711, 18.933], [3.039, 10.03, 20.66], [1.572, 8.304, 18.77], [1.788, 10.023, 22.245], [1.788, 6.521, 22.239], [7.039, 6.522, 22.247], [4.325, 4.752, 15.226], [2.805, 2.949, 18.567], [4.454, 8.274, 21.141], [2.742, 10.031, 18.555], [3.082, 8.274, 22.611], [7.982, 9.956, 18.54], [8.054, 6.443, 18.49], [6.912, 8.203, 18.822], [7.035, 3.022, 22.244], [0.047, 0.921, 14.869], [8.112, 3.096, 18.498], [0.358, 4.875, 16.937], [0.639, 1.273, 22.671], [6.563, 6.456, 17.0], [3.082, 4.772, 22.609], [9.702, 1.273, 21.144], [0.205, 1.202, 17.288], [5.891, 8.276, 22.671], [5.564, 3.021, 20.853], [1.655, 4.799, 18.498], [4.186, 1.304, 19.028], [4.117, 2.822, 16.986], [5.46, 1.173, 17.221], [3.041, 6.524, 20.655], [4.027, 6.501, 17.174], [5.567, 6.524, 20.857], [4.449, 1.272, 21.144], [0.641, 4.775, 22.669], [1.482, 2.824, 16.889], [8.29, 10.023, 20.66], [7.037, 10.023, 22.243], [9.7, 4.773, 21.144], [8.332, 8.273, 22.617], [5.378, 4.768, 17.245], [0.641, 8.27, 22.67], [2.648, 6.606, 18.597], [0.09, 8.36, 17.148], [4.193, 4.648, 18.958], [1.344, 4.733, 15.15], [9.473, 1.386, 18.974], [6.888, 4.729, 18.772], [8.289, 6.523, 20.661], [0.316, 6.522, 20.849], [5.89, 4.772, 22.668], [6.949, 1.276, 18.588], [1.461, 6.774, 16.781], [4.453, 4.772, 21.139], [5.888, 1.272, 22.67], [3.035, 3.018, 20.656], [3.081, 1.274, 22.619], [9.457, 6.443, 16.977], [8.286, 3.026, 20.659], [1.368, 10.033, 16.984], [5.568, 10.024, 20.851], [7.984, 2.313, 14.964], [10.206, 8.722, 15.068], [5.971, 1.242, 15.197], [2.822, 3.059, 14.99], [4.122, 8.279, 19.025], [9.39, 3.009, 16.776], [6.098, 9.526, 14.293], [6.741, 3.177, 16.796], [3.132, 6.676, 14.966], [1.626, 1.257, 18.828]]}, "structure_after_r2SCAN": {"cell_angstrom": [10.5, 10.5, 28.0], "elements": "O O O Si O O Si Si O O O O O O Si O O Si Si O O O Si O O Si Si Si Si O O O Si Si O O O O O O O O O Si O Si O O O O O O Si Si Si O Si O Si O Si O O Si O Si Si O O O O O O O Hf O O O Hf O O O Hf O O O O Hf Hf Hf O Hf Hf Hf O Hf Hf O Hf O Hf Hf O O O Hf Hf O O O O O Hf O O O Hf O O O Hf Hf O Hf O Hf Hf O O O O O O O O O Hf O O O O O O O Pr O O Pr O O Pr O Pr O", "tags": "0010101110110011100001100000111101010111100011001100110001111111000011002121222112111212221121211121112122122111121222122221211111122211222212121111111111", "positions_angstrom": [[1.993, 1.491, 8.923], [4.124, 2.274, 7.526], [4.896, 8.058, 12.31], [9.264, 4.665, 6.002], [8.649, 8.652, 9.889], [5.684, 2.677, 5.495], [4.84, 9.84, 9.524], [3.801, 4.018, 11.236], [8.241, 0.609, 10.426], [8.797, 4.752, 7.556], [7.299, 9.369, 11.955], [0.92, 5.72, 9.745], [2.145, 7.383, 7.986], [10.11, 0.345, 8.678], [6.627, 5.254, 10.852], [10.379, 9.431, 12.382], [3.522, 3.577, 9.725], [0.971, 0.713, 7.916], [4.201, 2.12, 5.92], [4.209, 0.537, 5.558], [8.827, 8.846, 6.011], [4.107, 2.618, 12.061], [8.751, 10.156, 9.239], [0.707, 1.694, 6.633], [6.186, 9.282, 5.991], [2.077, 8.446, 6.753], [9.853, 7.606, 6.321], [4.667, 9.713, 6.379], [4.903, 1.199, 11.785], [3.539, 9.23, 10.274], [7.636, 4.352, 11.776], [6.752, 4.744, 9.297], [0.854, 7.152, 8.951], [8.924, 3.415, 11.334], [7.365, 2.613, 7.625], [5.088, 4.99, 11.319], [4.688, 10.034, 7.967], [2.282, 8.482, 12.454], [0.567, 6.652, 12.188], [0.834, 8.261, 10.158], [4.051, 0.018, 12.522], [10.065, 7.369, 7.948], [2.804, 2.816, 5.347], [7.881, 3.848, 8.543], [5.048, 0.819, 10.214], [7.93, 0.537, 12.033], [1.689, 9.894, 7.358], [1.978, 3.761, 7.624], [10.352, 4.146, 11.63], [7.132, 6.774, 11.009], [3.549, 8.567, 6.078], [7.71, 10.076, 8.015], [3.714, 8.98, 11.883], [0.924, 5.309, 11.331], [2.926, 2.761, 8.493], [8.186, 3.61, 5.329], [1.425, 3.113, 6.239], [6.036, 8.79, 9.721], [9.969, 9.89, 13.976], [8.423, 0.102, 13.622], [7.243, 8.354, 10.688], [8.793, 2.094, 12.255], [6.433, 1.284, 12.342], [0.807, 8.248, 11.791], [9.304, 6.249, 5.585], [7.235, 2.443, 6.003], [7.643, 9.903, 6.404], [7.726, 0.898, 5.712], [8.821, 3.246, 9.725], [2.437, 4.757, 11.8], [0.268, 4.088, 5.668], [0.856, 7.983, 5.77], [7.942, 4.426, 22.236], [9.03, 7.946, 18.52], [1.398, 2.673, 21.86], [8.939, 9.815, 16.655], [7.939, 0.926, 22.232], [-0.074, 9.674, 20.475], [9.312, 7.923, 20.761], [3.776, 9.728, 16.756], [4.548, 7.806, 15.001], [-0.076, 2.675, 20.473], [5.004, 7.858, 17.01], [6.274, 9.479, 16.519], [9.066, 4.354, 18.52], [2.649, 9.681, 20.277], [1.174, 7.948, 18.434], [1.398, 9.674, 21.862], [1.398, 6.172, 21.856], [6.649, 6.173, 21.864], [3.988, 4.391, 14.856], [2.388, 2.631, 18.208], [4.064, 7.926, 20.758], [2.368, 9.687, 18.2], [2.692, 7.926, 22.228], [7.626, 9.628, 18.15], [7.662, 6.111, 18.106], [6.528, 7.864, 18.424], [6.645, 2.673, 21.861], [0.221, 0.657, 14.628], [7.714, 2.756, 18.136], [-0.022, 4.557, 16.579], [0.249, 0.925, 22.288], [6.184, 6.107, 16.599], [2.692, 4.423, 22.226], [9.312, 0.924, 20.761], [-0.153, 0.873, 16.924], [5.501, 7.927, 22.289], [5.174, 2.673, 20.47], [1.262, 4.497, 18.143], [3.795, 0.967, 18.649], [3.662, 2.451, 16.605], [5.045, 0.84, 16.89], [2.651, 6.175, 20.272], [3.647, 6.174, 16.798], [5.177, 6.175, 20.474], [4.06, 0.923, 20.761], [0.251, 4.426, 22.286], [1.02, 2.571, 16.579], [7.9, 9.674, 20.277], [6.647, 9.674, 21.86], [9.31, 4.424, 20.761], [7.942, 7.924, 22.234], [4.961, 4.461, 16.89], [0.251, 7.921, 22.287], [2.263, 6.28, 18.238], [-0.264, 8.02, 16.807], [3.791, 4.311, 18.577], [0.96, 4.434, 14.762], [9.072, 1.034, 18.583], [6.499, 4.413, 18.409], [7.899, 6.174, 20.278], [-0.073, 6.173, 20.467], [5.5, 4.424, 22.285], [6.558, 0.936, 18.212], [1.091, 6.447, 16.4], [4.063, 4.424, 20.756], [5.498, 0.923, 22.287], [2.645, 2.669, 20.273], [2.691, 0.925, 22.236], [9.067, 6.116, 16.585], [7.896, 2.677, 20.276], [0.993, 9.676, 16.688], [5.178, 9.675, 20.468], [7.384, 2.306, 14.61], [9.99, 8.473, 14.719], [5.562, 0.932, 14.861], [2.357, 2.685, 14.666], [3.732, 7.931, 18.643], [8.928, 2.648, 16.353], [5.999, 9.249, 14.127], [6.262, 2.859, 16.496], [2.766, 6.315, 14.633], [1.245, 0.929, 18.452]]}, "notes_on_the_results": {"known_limit": "Where our DFT code holds a lanthanide's 4f shell in the core, it uses pslibrary's PAW files with an added f projector. That projector was set by agreement with VASP, so a repeat in VASP isn't wholly independent. "}, "run_times": ["melt and quench of 2 cells with the learned potential PET-MAD, 64 runs (154 atoms): 2,975 to 7,373 s each on 4 vCPUs (AMD EPYC, Intel Xeon).", "r²SCAN relaxation in our DFT code, 128 runs (154 atoms): 126 to 710 s each on 16 vCPUs (AMD EPYC, Intel Xeon).", "HSE06 single point in our DFT code, 4 runs (154 atoms): 412 to 942 s each on 16 vCPUs (AMD EPYC, Intel Xeon)."]}